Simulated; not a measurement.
{"formula": "BaPt2ZnSn", "space_group": "I-4m2", "property": "plasma frequency and Fermi velocity", "method": {"name": "r²SCAN", "program": "The DFT code and BoltzTraP2 26.3.1", "known_error": "In our tests on 28 metals, its plasma frequencies missed the measured ones by 13% in the median and were mostly too high, most of all in the magnets Fe and FeSn, at 1.7 and 2.6 times the measured."}, "notes": ["BoltzTraP2 interpolated the bands from 444 irreducible k-points. The sums over the Fermi surface are at 300 K, without spin–orbit coupling. The plasma frequency is Drude's, unscreened. All electrons are taken to have one mean free path λ, which isn't calculated. Correlations that make electrons heavier are left out."], "values": {"plasma_frequency_eV": 5.12, "rms_fermi_velocity_1e5_m_per_s": 6.76, "resistivity_times_mean_free_path_1e-16_ohm_m2": 13.0, "lowest_plasma_frequency_eV": 3.98, "highest_plasma_frequency_eV": 5.61, "resistivity_times_mean_free_path_along_best_axis_1e-16_ohm_m2": 10.7, "resistivity_times_mean_free_path_along_worst_axis_1e-16_ohm_m2": 23.0}, "structure": {"cell": {"a": 4.484, "c": 11.306}, "sites": [["Ba", "2a", 0, 0, 0], ["Pt", "4e", 0, 0, 0.3777], ["Zn", "2c", 0, 0.5, 0.25], ["Sn", "2d", 0, 0.5, 0.75]], "relaxed_in": "r²SCAN", "starting_structure": "a calculated one from the Alexandria database"}, "ground_state": {"method": "r²SCAN", "program": "dft", "energy_above_hull_meV_per_atom": 89, "magnetic_order": "none"}, "notes_on_the_results": {"notes": ["The plasma frequency is 5.61 eV in the ab plane and 3.98 along c, with a root mean square of 5.12. On their own k-mesh, these sums have 0.50 states per eV and atom at the Fermi level.", "The resistivity times λ is 10.7 × 10⁻¹⁶ Ω m² in the ab plane and 23.0 along c, with a harmonic mean of 13.0."]}, "run_times": {"this_property": ["r²SCAN single point with band energies, 4 runs (5 atoms, 400 k-points): from 18 s (bands at 87 k-points) to 44 s (bands at 320 k-points) on 4 vCPUs (AMD EPYC), summing to 2.0 min.", "r²SCAN single point with band energies (5 atoms, 400 k-points, bands at 444 k-points): 18 s on 16 vCPUs (AMD EPYC).", "BoltzTraP2, band interpolation and Boltzmann transport, 3 runs (5 atoms, 5 bands): from 7 s (87 irreducible k-points) to 9 s (444 irreducible k-points) on 4 vCPUs (AMD EPYC), summing to 23 s.", "Together these used 14 vCPU-minutes."]}}